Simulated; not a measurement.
{"formula": "BaAg2Zn3", "space_group": "C2/m", "property": "relaxed structure and formation energy", "method": {"name": "r²SCAN", "program": "dft", "known_error": "On alloys and other crystals with few anions or none in our tests, it missed measured formation enthalpies by 0.05 eV per atom and volumes by 1.5% on average. Its competing phases and elements may have used any of our builds. Put on one zero, their energies agreed within 0.13 meV per atom in nine of ten, but about one magnetic run in fifty ended in another state."}, "notes": ["A learned potential took the relaxation's first steps, and DFT finished it. No distortion of lower symmetry was looked for, except any that an order of spins or orbitals brings, so the crystal may be unstable against one.", "The hull is built from a list of measured and predicted phases of these elements, in the same method. Most of those were relaxed by a learned potential and then loosely by DFT, which in a few left the potential's cell as it was.", "In our tests the cohesive energies of 22 transition metals missed by 0.4 eV per atom on average, and a compound carries its elements' errors in proportion.", "The states at the Fermi level are averaged over about 0.1 eV.", "A label such as Ag1 counts that element's sites, in the structure's order.", "The formation energy is relative to bcc Ba, fcc Ag and hcp Zn."], "values": {"formation_energy_eV_per_atom": -0.153, "energy_above_hull_meV_per_atom": 83, "cohesive_energy_eV_per_atom": 2.19, "band_gap_eV": 0.0, "states_at_fermi_level_per_eV_per_atom": 0.39, "unenhanced_sommerfeld_coefficient_mJ_per_K2_per_mol_of_atoms": 0.92, "density_g_per_cm3": 6.84, "volume_Å3_per_atom": 22.23, "magnetic_order": "none", "dimensions_of_bonding": 3, "is_polar": false, "nearest_neighbours_Å": {"Zn–Zn": 2.49, "Ag–Zn": 2.62, "Ba–Zn": 3.3}, "neighbours": {"Ba": "8 Zn at 3.30 to 3.97 Å and 7 Ag at 3.47 to 3.77 Å", "Ag1": "7 Zn at 2.64 to 2.99 Å and 3 Ba (2 at 3.66 and 1 at 3.77 Å)", "Ag2": "5 Zn (4 at 2.62 to 2.73 and 1 at 3.15 Å), 1 Ag at 2.84 Å and 4 Ba (2 at 3.47 and 2 at 3.59 Å)", "Zn1": "5 Zn (1 at 2.49, 2 at 2.75 and 2 at 3.07 Å), 4 Ag (2 at 2.62, 1 at 2.70 and 1 at 2.99 Å) and 2 Ba at 3.30 and 3.80 Å [2 more Zn at 3.64 Å]", "Zn2": "3 Zn (1 at 2.63 and 2 at 2.84 Å), 4 Ag (1 at 2.64, 2 at 2.70 and 1 at 2.73 Å) and 3 Ba (1 at 3.43 and 2 at 3.54 Å)", "Zn3": "6 Zn (1 at 2.63, 3 at 2.75 and 2 at 3.07 Å), 4 Ag (2 at 2.65, 1 at 2.68 and 1 at 3.15 Å) and 3 Ba (1 at 3.96 and 2 at 3.97 Å)"}, "lowest_mixture_of_other_formulas": [{"formula": "BaZn13", "space_group": "Fm-3c", "share_of_atoms": 0.412, "formation_energy_eV_per_atom": -0.216, "structure_is_from": "the Materials Project"}, {"formula": "BaAg3Zn2", "space_group": "Cmcm", "share_of_atoms": 0.353, "formation_energy_eV_per_atom": -0.225, "structure_is_from": "OQMD"}, {"formula": "BaAg2", "space_group": "P6/mmm", "share_of_atoms": 0.235, "formation_energy_eV_per_atom": -0.291, "structure_is_from": "the Materials Project"}], "energy_above_that_mixture_meV_per_atom": 83}, "structure": {"cell": {"a": 16.606, "b": 4.493, "c": 7.882, "beta": 114.85}, "sites": [["Ba", "4i", 0.1521, 0, 0.0853], ["Ag", "4i", 0.1693, 0, 0.6239], ["Ag", "4i", 0.4783, 0, 0.8055], ["Zn", "4i", 0.0042, 0, 0.3457], ["Zn", "4i", 0.3076, 0, 0.54], ["Zn", "4i", 0.4135, 0, 0.3679]], "relaxed_in": "r²SCAN", "before_relaxation": {"source": "a calculated one from the Alexandria database", "space_group": "C2/m", "cell": {"a": 16.857, "b": 4.531, "c": 8.006, "beta": 115.46}, "sites": [["Ba", "4i", 0.1516, 0, 0.0831], ["Ag", "4i", 0.1742, 0, 0.6355], ["Ag", "4i", 0.4789, 0, 0.8081], ["Zn", "4i", 0.0105, 0, 0.3524], ["Zn", "4i", 0.3081, 0, 0.5401], ["Zn", "4i", 0.4119, 0, 0.3625]]}}, "notes_on_the_results": {"notes": ["Another structure of this formula, one from Alexandria in space group Cmcm, lies 49 meV per atom below the crystal. That structure has a formation energy of −0.202 eV per atom and 21.5 Å³ per atom, and is listed with 12 atoms in its primitive cell. On its own mesh of k-points, that structure's gap is zero in r²SCAN.", "The BaAg₂ in the mixture lies 7 meV per atom below a measured form, which is in space group Imma (COD 2009180).", "No lower state came from starting with parallel spins."]}, "run_times": {"relaxation_and_ground_state": ["The learned potential PET-MAD, first guess at the structure, which DFT may not use (12 atoms): 16 s on 4 vCPUs (AMD EPYC).", "r²SCAN single point, 2 runs (12 atoms): 9 s (135 k-points, light settings) and 11 s (36 k-points, spin-polarised) on 4 vCPUs (AMD EPYC).", "r²SCAN single point, 3 runs (12 atoms): from 6 s (135 k-points, spin-polarised, light settings) to 13 s (384 k-points) on 16 vCPUs (AMD EPYC), summing to 26 s.", "r²SCAN relaxation (12 atoms, 144 k-points, 5 steps): 11 s on 16 vCPUs (AMD EPYC).", "r²SCAN single point with band energies (12 atoms, 200 k-points, bands at 282 k-points): 16 s on 16 vCPUs (AMD EPYC).", "Together these used 17 vCPU-minutes."]}}